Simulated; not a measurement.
{"formula": "Ga2TiO5", "space_group": "C2/c", "property": "large polarons", "method": {"name": "r²SCAN, by Fröhlich's model and Feynman's solution of it, from the band masses, the Born charges and the vibrations at Γ", "program": "dft", "known_error": "In our tests on six simple semiconductors and halides, the electrons' coupling lay within 20% of the value that follows from measurements in five (listed by Devreese, arXiv:cond-mat/0004497) and was half of it in CuCl (whose measured phonon we took from memory), and holes, edges of d or f bands and compounds of Pb, Bi or Po weren't tested."}, "notes": ["Masses are in electron masses, at the polar phonons' energy from each band edge, and α is the Fröhlich coupling. The model leaves out short-range forces, which can trap a carrier whatever its α.", "Here k is in the reciprocal vectors of the cell that is given.", "The remaining notes are on the crystal's structure and ground state.", "The gap in r²SCAN is typically 20 to 30% too narrow, by our tests."], "caution": "The crystal's structure or ground state is in some doubt; see the notes after the results.", "values": {"electron_frohlich_coupling": 3.66, "electron_polaron_binding_meV": 272, "electron_polaron_mass_m_e": null, "hole_frohlich_coupling": null, "hole_polaron_binding_meV": null, "hole_polaron_mass_m_e": null, "mean_longitudinal_polar_phonon_meV": 71}, "structure": {"cell": {"a": 9.965, "b": 4.98, "c": 6.964, "beta": 110.38}, "sites": [["Ga", "8f", 0.1367, 0.4977, 0.2265], ["Ti", "4a", 0, 0, 0], ["O", "4e", 0, 0.8021, 0.25], ["O", "8f", 0.0855, 0.3348, 0.4497], ["O", "8f", 0.185, 0.1546, 0.1494]], "relaxed_in": "r²SCAN", "starting_structure": "a calculated one from the Alexandria database"}, "ground_state": {"method": "r²SCAN", "program": "dft", "energy_above_hull_meV_per_atom": 64, "magnetic_order": "none"}, "notes_on_the_results": {"notes": ["ε∞ is 4.97 and ε₀ is 68.5, and 1/ε∞ − 1/ε₀, as a mean over directions, is 0.184. The longitudinal polar modes that screen most lie between 31 and 100 meV. One mean stands for them only roughly.", "Electrons, at the zone-boundary point k = (0.5, 0.5, 0): the conductivity mass is 1.5, and α uses ⟨√m⟩² = 2.0. Summed over the polar modes, α is 3.66, and with a mean phonon of 71 meV the length √(ħ/2mω) is 5.3 Å. The polaron is bound by 272 meV, and its mass is 5.2. With the band's anisotropy, the coupling adds to the polaron's mass, to first order, as α = 5.01 would in a round band. By direction and band, the masses run from about 0.86 to 36 or more, so one mass stands for them only roughly. So heavy a carrier, with so short a length, may really be a small polaron, which this model doesn't describe. The band is no ellipsoid, and by a rough estimate its warping could change the polaron's mass by over a fifth. So the polaron's mass counts as no value.", "Holes, at Γ: the conductivity mass is 1.8, and α uses ⟨√m⟩² = 2.3. Summed over the polar modes, α is 3.97, and with a mean phonon of 71 meV the length √(ħ/2mω) is 4.8 Å. The polaron is bound by 298 meV, and its mass is 7.8. With the band's anisotropy, the coupling adds to the polaron's mass, to first order, as α = 6.18 would in a round band. By direction and band, the masses run from about 0.43 to 8.4 or more, so one mass stands for them only roughly. The polaron's mass is unsure, since at so strong a coupling it rises steeply with any error in α, and the carrier may trap itself. Many carriers would lie further from the edge than the band was followed, so the conductivity mass and the polaron's mass are rough. None of these numbers for the holes counts as a value, since in r²SCAN another valley at a point near k = (0.85, 0, −0.34), or a flat stretch of the band, lies within 0.05 eV of their edge, and the model leaves that out.", "Each band within 0.12 eV of an edge is calculated out to 0.4 Å⁻¹ from it, and interpolated smoothly between the calculated directions. The conductivity mass is from the carriers' mean squared speed in those bands, by Boltzmann's weights. Their kT is set to two fifths of the phonons' energy, so that a parabolic band's current would be carried at that energy.", "For the coupling and the range of masses, a band is taken as a parabola in each direction, which understates α and the polaron's mass where it flattens further out. Where it doesn't reach the phonons' energy, the parabola is fitted where it comes nearest to that, and is rough. In the coupling, a split-off band counts by its Boltzmann factor at 300 K, or is left out if it's over 0.04 eV away and flat in some direction. A polaron's mass is the conductivity mass times the factor that Feynman's whole solution gives for the ellipsoid that best fits its band.", "The remaining notes are on the crystal's structure and ground state.", "Another structure of this formula, one from the Materials Project in space group P2_1, lies 24 meV per atom below the crystal."]}, "run_times": {"this_property": ["r²SCAN DFPT Γ-point phonons, permittivity and Born charges with their ground state (16 atoms, 72 k-points, further k-points of its own for the field's response): 39 s on 16 vCPUs (Intel Xeon).", "r²SCAN DFPT Γ-point phonons with their ground state (16 atoms, 240 k-points): 88 s on 16 vCPUs (Intel Xeon).", "r²SCAN single point with band energies, 2 runs (16 atoms, 72 k-points): 11 s (bands at 105 k-points) and 12 s (bands at 189 k-points) on 16 vCPUs (Intel Xeon).", "r²SCAN single point with band energies, 3 runs (16 atoms, 72 k-points): from 12 s (bands at 10 k-points) to 15 s (bands at 37 k-points) on 4 vCPUs (Intel Xeon), summing to 39 s.", "r²SCAN single point with band energies, 4 runs (16 atoms, 72 k-points): from 7 s (bands at 10 k-points) to 28 s (bands at 37 k-points) on 4 vCPUs (Intel Xeon), summing to 75 s.", "Together these used 48 vCPU-minutes."]}}